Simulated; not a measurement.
{"formula": "AgAl5Te8", "space_group": "P-42m", "property": "relaxed structure and formation energy", "method": {"name": "r²SCAN+rVV10", "program": "dft", "known_error": "On compounds with a large volume per atom in our tests, it missed measured formation enthalpies by 0.06 eV per atom and volumes by 1.7% on average. Its competing phases and elements may have used one too. Put on one zero, their energies agreed within 0.13 meV per atom in nine of ten, but about one magnetic run in fifty ended in another state."}, "notes": ["A learned potential took the relaxation's first steps, and DFT finished it. No distortion of lower symmetry was looked for, except any that an order of spins or orbitals brings, so the crystal may be unstable against one.", "The values with spin–orbit coupling rest on a further run, with no atom moved. All the others leave it out.", "The hull is built from a list of measured and predicted phases of these elements, in the same method. Most of those were relaxed by a learned potential and then loosely by DFT, which in a few left the potential's cell as it was.", "In our tests the cohesive energies of 22 transition metals missed by 0.4 eV per atom on average, and a compound carries its elements' errors in proportion.", "A label such as Al1 counts that element's sites, in the structure's order.", "The formation energy is relative to fcc Ag, fcc Al and trigonal Te.", "r²SCAN+rVV10 puts Cu's and Ag's filled d levels too high, so such a compound's gap is typically 0.6 to 1.1 eV too narrow, and can close."], "values": {"formation_energy_eV_per_atom": -0.482, "energy_above_hull_meV_per_atom": 8, "cohesive_energy_eV_per_atom": 3.48, "band_gap_eV": 1.27, "gap_is_direct": false, "least_direct_gap_eV": 1.34, "density_g_per_cm3": 4.82, "volume_Å3_per_atom": 31.09, "magnetic_order": "none", "formation_energy_with_spin_orbit_eV_per_atom": -0.472, "band_gap_with_spin_orbit_eV": 1.26, "least_direct_gap_with_spin_orbit_eV": 1.32, "dimensions_of_bonding": 3, "is_polar": false, "nearest_neighbours_Å": {"Al–Te": 2.6, "Ag–Te": 2.76}, "neighbours": {"Ag": "4 Te at 2.76 Å [AgTe₄ tetrahedron]", "Al1": "4 Te at 2.64 Å [AlTe₄ tetrahedron, angles 106 to 116°]", "Al2": "4 Te (2 at 2.60 and 2 at 2.69 Å) [AlTe₄ tetrahedron, angles 103 to 112°]", "Te1": "3 Al (1 at 2.64 and 2 at 2.69 Å)", "Te2": "2 Al at 2.60 Å and 1 Ag at 2.76 Å"}, "lowest_mixture_of_other_formulas": [{"formula": "Al2Te3", "space_group": "P2_1/c", "share_of_atoms": 0.714, "formation_energy_eV_per_atom": -0.526, "structure_is_from": "the Materials Project"}, {"formula": "AgAlTe2", "space_group": "I-42d", "share_of_atoms": 0.286, "formation_energy_eV_per_atom": -0.398, "structure_is_from": "the Materials Project"}], "energy_above_that_mixture_meV_per_atom": 8}, "structure": {"cell": {"a": 5.94, "c": 12.338}, "sites": [["Ag", "1a", 0, 0, 0], ["Al", "1b", 0.5, 0.5, 0.5], ["Al", "4m", 0, 0.5, 0.2516], ["Te", "4n", 0.2329, 0.2329, 0.3871], ["Te", "4n", 0.2696, 0.2696, 0.8716]], "relaxed_in": "r²SCAN+rVV10", "before_relaxation": {"source": "a calculated one, made by putting other elements into a structure from the Materials Project or the Crystallography Open Database and relaxing it with the learned potential PET-OMat", "space_group": "P-42m", "cell": {"a": 6.009, "c": 12.577}, "sites": [["Ag", "1a", 0, 0, 0], ["Al", "1b", 0.5, 0.5, 0.5], ["Al", "4m", 0, 0.5, 0.2536], ["Te", "4n", 0.2331, 0.2331, 0.3877], ["Te", "4n", 0.2677, 0.2677, 0.8686]]}}, "notes_on_the_results": {"notes": ["Through its 4 Te, Ag shares corners with 8 Al. Through its 4 Te, Al1 shares corners with 8 Al (Al–Te–Al 106°). Through its 4 Te, Al2 shares corners with 2 Ag and 6 Al (Al–Te–Al 103 to 108°).", "Another structure of this formula, one built by analogy with a form of AgIn₅Te₈, in space group C2, lies 6 meV per atom below the crystal. That structure has a formation energy of −0.488 eV per atom and 31.1 Å³ per atom, and is listed with 14 atoms in its primitive cell. On its own mesh of k-points, that structure's gap is 1.2 eV in r²SCAN+rVV10.", "The relaxed crystal is itself among the listed phases, one built by analogy with a form of AgIn₅Te₈.", "No moments survive from a start with parallel spins.", "The band gap is indirect, from A to Γ. The least direct gap lies at M."]}, "run_times": {"relaxation_and_ground_state": ["The learned potential PET-MAD, first guess at the structure, which DFT may not use (14 atoms): 15 s on 4 vCPUs (AMD EPYC).", "r²SCAN+rVV10 single point, 3 runs (14 atoms): from 8 s (16 k-points) to 27 s (100 k-points) on 4 vCPUs (AMD EPYC), summing to 59 s.", "r²SCAN+rVV10 relaxation (14 atoms, 32 k-points, 5 steps): 15 s on 16 vCPUs (AMD EPYC).", "r²SCAN+rVV10 single point with band energies (14 atoms, 32 k-points, bands at 25 k-points): 12 s on 16 vCPUs (AMD EPYC).", "r²SCAN+rVV10 single point with band energies (14 atoms, 32 k-points, bands at 9 k-points): 23 s on 4 vCPUs (AMD EPYC).", "r²SCAN+rVV10+SOC single point with band energies (14 atoms, 16 k-points, bands at 9 k-points): 22 s on 16 vCPUs (AMD EPYC).", "Together these used 20 vCPU-minutes."]}}